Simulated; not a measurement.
{"formula": "Tl2EuP2S7", "space_group": "P-1", "property": "relaxed structure and formation energy", "method": {"name": "r²SCAN+rVV10", "program": "our DFT code"}, "notes": ["A learned potential took the relaxation's first steps, and DFT finished it. No distortion of lower symmetry was looked for, except any that an order of spins or orbitals brings, so the crystal may be unstable against one.", "The values with spin–orbit coupling rest on a further run, with no atom moved and the spins started along c. All the others leave it out. In our tests on six compounds, our DFT code and VASP differed by 0.01 eV per atom on average in the coupling's effect on the formation energy.", "The hull is built from a list of measured and predicted phases of these elements, in the same method. Most of those were relaxed by a learned potential and then loosely by DFT, which in a few left the potential's cell as it was.", "Without spin–orbit coupling, which lowers free atoms of Tl, Pb, Bi and Po, the cohesive energy is too high.", "The states at the Fermi level are averaged over about 0.1 eV.", "A label such as Tl1 counts that element's sites, in the structure's order.", "r²SCAN can make the volume of a compound of divalent Eu 5% too small."], "caution": "Some of these results are doubtful; see the notes after them.", "values": {"formation_energy_eV_per_atom": -0.804, "energy_above_hull_meV_per_atom": 1, "cohesive_energy_eV_per_atom": 3.78, "band_gap_eV": 0.0, "states_at_fermi_level_per_eV_per_atom": 0.35, "unenhanced_sommerfeld_coefficient_mJ_per_K2_per_mol_of_atoms": 0.83, "density_g_per_cm3": 4.73, "volume_Å3_per_atom": 24.77, "magnetic_order": "ferromagnetic", "kind_of_order_is_decided_in_this_method": false, "net_moment_μB_per_formula_unit": 6.0, "formation_energy_with_spin_orbit_eV_per_atom": -0.779, "band_gap_with_spin_orbit_eV": 0.0, "states_at_fermi_level_with_spin_orbit_per_eV_per_atom": 0.36, "dimensions_of_bonding": 3, "is_polar": false, "nearest_neighbours_Å": {"P–S": 2.01, "Eu–S": 2.88, "Tl–S": 3.17}, "neighbours": {"Tl1": "9 S at 3.25 to 3.71 Å [1 more S at 3.92 Å]", "Tl2": "9 S at 3.17 to 3.77 Å [1 more S at 4.16 Å]", "Eu": "8 S at 2.88 to 3.15 Å", "P1": "4 S (1 at 2.03, 2 at 2.04 and 1 at 2.05 Å)", "P2": "3 S (1 at 2.01, 1 at 2.02 and 1 at 2.03 Å) and 1 P at 2.20 Å", "S1": "1 P at 2.04 Å, 1 Eu at 2.91 Å and 3 Tl (1 at 3.17, 1 at 3.26 and 1 at 3.71 Å)", "S2, S3, S5 and S7": "1 P at 2.01 to 2.04 Å, 1 Eu at 2.88 to 3.15 Å and 3 Tl at 3.17 to 3.77 Å", "S4": "1 P at 2.05 Å, 2 Eu at 2.98 and 3.05 Å and 1 Tl at 3.32 Å", "S6": "1 P at 2.03 Å, 1 Eu at 2.92 Å and 2 Tl at 3.25 and 3.53 Å"}, "shortest_distances_of_other_pairs_Å": {"Eu–P": 3.44, "Tl–P": 3.5}, "lowest_mixture_of_other_formulas": [{"formula": "TlEuPS4", "space_group": "Pnma", "share_of_atoms": 0.583, "formation_energy_eV_per_atom": -1.082, "structure_is_from": "the Materials Project"}, {"formula": "Tl2P2S6", "space_group": "Immm", "share_of_atoms": 0.417, "formation_energy_eV_per_atom": -0.418, "structure_is_from": "the Materials Project"}], "energy_above_that_mixture_meV_per_atom": 1}, "structure": {"cell": {"a": 6.673, "b": 9.33, "c": 10.435, "alpha": 72.13, "beta": 74.7, "gamma": 89.71}, "sites": [["Tl", "2i", 0.0335, 0.2596, 0.4737], ["Tl", "2i", 0.3147, 0.6782, 0.8757], ["Eu", "2i", 0.3937, 0.1586, 0.8024], ["P", "2i", 0.1584, 0.0661, 0.1693], ["P", "2i", 0.4436, 0.5305, 0.5966], ["S", "2i", 0.1433, 0.9752, 0.7112], ["S", "2i", 0.1562, 0.4232, 0.694], ["S", "2i", 0.2077, 0.276, 0.0276], ["S", "2i", 0.24, 0.9066, 0.0703], ["S", "2i", 0.3398, 0.0512, 0.3015], ["S", "2i", 0.3586, 0.5528, 0.2856], ["S", "2i", 0.4561, 0.7573, 0.526]], "relaxed_in": "r²SCAN+rVV10", "before_relaxation": {"source": "a guess, made by putting other elements into another crystal's structure, and relaxing or resizing it with learned potentials", "space_group": "C2/m", "cell": {"a": 21.689, "b": 6.642, "c": 9.646, "beta": 109.61}, "sites": [["Tl", "4i", 0.0035, 0, 0.2604], ["Tl", "4i", 0.3262, 0, 0.7093], ["Eu", "4i", 0.335, 0, 0.1572], ["P", "4i", 0.1634, 0, 0.0474], ["P", "4i", 0.4504, 0, 0.5121], ["S", "4i", 0.2149, 0, 0.9038], ["S", "4i", 0.2245, 0, 0.2588], ["S", "4i", 0.4689, 0, 0.7295], ["S", "8j", 0.0968, 0.253, 0.5918], ["S", "8j", 0.1039, 0.2462, 0.0063]]}}, "notes_on_the_results": {"notes": ["The crystal's relaxation began in space group C2/m with 24 atoms in the primitive cell, and didn't keep that symmetry.", "Through its 9 S, Tl1 shares faces with 3 Tl and 1 Eu, edges with 1 Tl, 1 Eu and 4 P, and corners with 5 Tl, 4 Eu and 1 P. Through its 9 S, Tl2 shares faces with 2 Tl, 2 Eu and 1 P, edges with 2 Tl, 1 Eu and 2 P, and corners with 5 Tl, 2 Eu and 2 P. Through its 8 S, Eu shares faces with 3 Tl, edges with 2 Tl, 1 Eu and 3 P, and corners with 6 Tl and 2 P. Through its 4 S, P1 shares edges with 4 Tl and 2 Eu, and corners with 2 Tl and 1 Eu. Through its 3 S, P2 shares a face with 1 Tl, edges with 2 Tl and 1 Eu, and corners with 1 Tl and 1 Eu.", "The formation energy is relative to hcp Tl, distorted bcc Eu (antiferromagnetic in r²SCAN+rVV10), black P (measured enthalpies usually start from red P or else from white P, which lies higher) and orthorhombic S₈.", "Another structure of this formula, one built by analogy with a form of Tl₂LaP₂S₇, in space group C2/m, lies 4 meV per atom above the crystal, which counts as a tie, and has nearly the same volume.", "The magnetic order is undecided, since an order that lay near or below parallel spins in rougher runs has no final run on this structure.", "Its Fermi level lies about 0.2 eV below a gap of about 2.3 eV, with 2 holes between them for every 24 atoms. r²SCAN puts europium's filled 4f states too high, which often closes a gap, and then makes its magnetic order unreliable. In that functional the crystal's electrons nearly fill whole bands, so the real one may well be a semiconductor.", "r²SCAN+rVV10 can choose the wrong magnetic order in a metal."], "on_the_method": {"known_error": "On compounds with a large volume per atom in our tests, it missed measured formation enthalpies by 0.06 eV per atom and volumes by 1.7% on average. Its competing phases and elements may have used any of our builds. Put on one zero, their energies agreed within 0.13 meV per atom in nine of ten, but about one magnetic run in fifty ended in another state."}}, "run_times": {"relaxation_and_ground_state": ["The learned potential PET-OMat, first guess at the structure, which DFT may not use (24 atoms): 15 s on 4 vCPUs (AMD EPYC).", "Our DFT code, r²SCAN+rVV10 single point, 26 runs (spin-polarised): from 14 s (24 atoms, 80 k-points, light settings) to 1.9 min (48 atoms, 50 k-points, light settings) on 16 vCPUs, summing to 23 min.", "Our DFT code, r²SCAN+rVV10 relaxation, 8 runs (spin-polarised): from 35 s (24 atoms, 64 k-points, 2 steps) to 17 min (48 atoms, 48 k-points, 15 steps) on 16 vCPUs, summing to 41 min.", "Our DFT code, r²SCAN+rVV10 single point (24 atoms, 80 k-points, spin-polarised, light settings): 2.4 min on 16 vCPUs (AMD EPYC).", "Our DFT code, r²SCAN+rVV10 single point with band energies, 3 runs (24 atoms, 168 k-points, spin-polarised): from 2.1 min (bands at 46 k-points) to 2.6 min (bands at 214 k-points) on 16 vCPUs (Intel Xeon), summing to 7.0 min.", "Our DFT code, r²SCAN+rVV10 single point with density of states (24 atoms, 45 k-points, 360-point k-mesh for the density of states, spin-polarised): 28 s on 16 vCPUs (AMD EPYC).", "Our DFT code, r²SCAN+rVV10+SOC single point with density of states (24 atoms, 45 k-points, 360-point k-mesh for the density of states): 7.7 min on 16 vCPUs (Intel Xeon).", "Together these used 22 vCPU-hours."]}}